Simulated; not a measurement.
{"formula": "C2H9MnNO7P2", "space_group": "Cc", "property": "orbital make-up of the electronic states", "method": {"name": "r²SCAN+U+rVV10 (U = 1.7 eV on Mn), with Löwdin's projections of the states", "program": "our DFT code", "known_error": "In our tests on eleven compounds of Cr to Ni, VASP's U, which acts on other orbitals than our DFT code's, gave the d states 1 to 9 points more of the valence edge, in one made the lowest empty state another band's, and moved the d states' centre up by up to 0.4 eV and the anion's p down by up to 0.6 in the five where those were compared, while another choice of orbitals often changes a share by 10 to 60% of itself."}, "notes": ["Our DFT code projects the states on free atoms' orbitals, made orthogonal by Löwdin's method, and our own script averages over energy, so counts and shares are approximate.", "A shell's centre is the mean energy of the middle 80% of its filled states, over all its element's atoms, and its marks are the means around their 10% and 90% points. Its count includes its share of the bonds, so a formally empty shell has one too.", "What a shell has below the lowest energy that is counted, as in the 2s bands of N, O and F, is left out, so its count can be short.", "Energies are from the valence-band top, and states are counted down to −12 eV. A shell may have gaps between its marks, so its centre is a mean and needn't be a level. Weight in a distant band can pull a mark far out, and the centre too.", "The U lowers the filled states of the shell that it acts on and raises the empty ones, so these figures depend on its size.", "The shares of the highest filled and the lowest empty state are means over any states that are degenerate with them. Those within 0.3 eV can differ, since a flatter band nearby can outweigh that state.", "The remaining notes are on the crystal's structure and ground state.", "In our tests on oxides of divalent Mn or Ni, the gap in r²SCAN with a U was mostly too narrow, by up to 1.8 eV.", "r²SCAN+U+rVV10 can choose the wrong magnetic order, or give one to a crystal that really has none."], "caution": "Some of these results are doubtful; see the notes after them.", "structure": {"cell": {"a": 6.696, "b": 8.768, "c": 12.903, "beta": 95.43}, "sites": [["N", "4a", 0.0035, 0.2355, 0.0003], ["H", "4a", 0.0282, 0.2159, 0.9222], ["H", "4a", 0.096, 0.3251, 0.0239], ["H", "4a", 0.1457, 0.1339, 0.777], ["H", "4a", 0.2125, 0.0691, 0.0421], ["H", "4a", 0.2701, 0.1223, 0.4456], ["H", "4a", 0.2817, 0.1623, 0.5812], ["H", "4a", 0.4165, 0.2927, 0.8689], ["H", "4a", 0.4189, 0.3091, 0.2582], ["H", "4a", 0.4601, 0.4925, 0.5464], ["Mn", "4a", 0.1028, 0.4615, 0.743], ["C", "4a", 0.0659, 0.1004, 0.0648], ["C", "4a", 0.2944, 0.2117, 0.5044], ["P", "4a", 0.0999, 0.3568, 0.4794], ["P", "4a", 0.1094, 0.8563, 0.7036], ["O", "4a", 0.0537, 0.2178, 0.7922], ["O", "4a", 0.0534, 0.4271, 0.5805], ["O", "4a", 0.1608, 0.469, 0.4004], ["O", "4a", 0.1865, 0.3079, 0.2052], ["O", "4a", 0.2696, 0.0296, 0.2465], ["O", "4a", 0.4123, 0.2431, 0.9393], ["O", "4a", 0.4148, 0.3729, 0.7553]], "relaxed_in": "r²SCAN+U+rVV10 (U = 1.7 eV on Mn)", "starting_structure": "a measured one from the Crystallography Open Database"}, "values": {"filled_shells": {"N 2p": {"electrons_per_atom": 3.3, "centre_eV": -8.04, "lower_mark_eV": -9.9, "upper_mark_eV": -4.3}, "H 1s": {"electrons_per_atom": 0.5, "centre_eV": -6.94, "lower_mark_eV": -9.7, "upper_mark_eV": -4.1}, "Mn 3d": {"electrons_per_atom": 5.1, "centre_eV": -1.75, "lower_mark_eV": -4.7, "upper_mark_eV": -0.1}, "C 2p": {"electrons_per_atom": 3.2, "centre_eV": -5.97, "lower_mark_eV": -9.1, "upper_mark_eV": -2.4}, "P 3p": {"electrons_per_atom": 1.2, "centre_eV": -6.08, "lower_mark_eV": -8.5, "upper_mark_eV": -3.7}, "O 2p": {"electrons_per_atom": 5.1, "centre_eV": -4.04, "lower_mark_eV": -7.9, "upper_mark_eV": -1.9}}, "shares_within_0.3_eV_of_the_valence_band_top_percent": {"Mn 3d": 61, "O 2p": 32, "P 3p": 1, "C 2p": 1, "the rest": 5}, "shares_within_0.3_eV_of_the_conduction_band_bottom_percent": {"H 1s": 28, "C 2p": 7, "P 3p": 4, "O 2p": 4, "Mn 3d": 1, "N 2p": 1, "the rest": 55}, "shares_of_the_highest_filled_state_percent": {"Mn 3d": 61, "O 2p": 31, "C 2p": 1, "P 3p": 1, "the rest": 6}, "shares_of_the_lowest_empty_state_percent": {"H 1s": 28, "C 2p": 6, "P 3p": 4, "O 2p": 3, "N 2p": 1, "Mn 3d": 1, "the rest": 59}}, "ground_state": {"method": "r²SCAN+U+rVV10", "program": "our DFT code", "energy_above_hull_meV_per_atom": 96, "magnetic_order": "antiferromagnetic"}, "notes_on_the_results": {"notes": ["The rest of the states lies in shells that aren't named, such as most elements' outer s, or in no orbital, as between the atoms. At the conduction-band bottom it is so large that the named shells are a poor description. Most metals' empty p shells aren't projected on, so their neighbours' counts and shares take in part of that weight."]}, "run_times": {"this_property": ["Our DFT code, r²SCAN+U+rVV10 single point with density of states (88 atoms, 45 k-points, 330-point k-mesh for the density of states, spin-polarised): 22 min on 16 vCPUs (AMD EPYC)."]}}